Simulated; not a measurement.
{"material": "amorphous SiO₂/largely crystalline HfO₂ with an oxide layer of 75% Th and 25% Mo", "family": "dipole layers between amorphous silica and largely crystalline hafnia", "design": {"dopant": "Mo", "codopant": "Th", "share": 75}, "added_cations_1e14_per_cm2": {"Mo": 1.81, "Th": 5.44}, "method": "Learned potentials made this structure. NEP89 quenched the two films, and PET-MAD relaxed them, and then, with every mass set to 25 u, melted the middle of the stack at 5000 K, held it at 3200 K for 4.5 ps, cooled it to 1400 K in 9 ps and then to 100 K, and relaxed it. r²SCAN at 500 eV (PAW, Γ point, dipole correction) then relaxed it for up to 12 steps, towards 0.12 eV/Å. Atoms tagged 0 stayed where the potentials put them, and those tagged 2 moved as one body. The undoped stacks' and crystalline oxides' values were calculated beforehand in the DFT code, with the same PAW files. A threshold shift is the vacuum step of a blank, which is the same stack with a layer of HfO₂, less this stack's.", "check_against_measurements": "This method missed its check: for six elements, differences between mean shifts were 0.32 V off, where 0.25 was allowed and predicting no change gives 0.44. That supports a large change's direction, and not its size. The other quantities are unchecked. No measured shift was compared for Mo. No measured shift was compared for Th.", "limits": "There is no silicon channel, gate metal or fixed charge, and the layer was put at the interface by hand. The potentials have no explicit long-range electrostatics. PET-MAD's energies favour large dipoles more than r²SCAN's do, so it probably exaggerates differences between layers. The slab's free faces can set its gap. The melt's height is fixed by an assumed volume for each oxide, which the added thickness mostly repeats.", "note": "This is one small glass. Its step scatters from glass to glass by 0.6 to 1.2 V, depending on the layer, so only the mean of many is a prediction. A state's shares are as the DFT code divides it among the atoms, and another division would give other shares.", "zero_of_the_shifts": "The blank only adds HfO₂ to HfO₂, which should shift nothing, yet its vacuum step lies 0.26 ± 0.05 V from that of the stack with no layer, for an unknown cause. So the zero of these shifts is unsure by about that much, and those from the blank were mostly more negative than the measured ones.", "threshold_shift_of_all_cells_V": {"mean": -0.302, "standard_error": 0.068, "cells": 125, "mean_from_the_stack_with_no_layer": -0.033}, "r2SCAN": {"vacuum_step_hafnia_less_silica_eV": -2.187, "slab_gap_eV": 2.72, "highest_filled_state_shares": {"Si": 0.03, "O": 0.93, "Hf": 0.01, "Mo": 0.0, "Th": 0.03}, "lowest_empty_state_shares": {"Si": 0.01, "O": 0.39, "Hf": 0.04, "Mo": 0.53, "Th": 0.03}, "threshold_shift_V": 0.165, "largest_force_left_eV_per_angstrom": 0.437, "dopants": {"Mo": {"effective_coordination_number": 4.19, "oxygen_bond_angstrom": 1.795, "share_of_its_oxygens_on_Si": 0.11, "share_of_its_oxygens_on_Hf": 0.44}, "Th": {"effective_coordination_number": 5.68, "oxygen_bond_angstrom": 2.328, "share_of_its_oxygens_on_Si": 0.39, "share_of_its_oxygens_on_Hf": 0.61}}, "Si_O_Si_bridges": 41, "oxygens_on_one_Si": 14, "O_O_bonds": 0}, "structure_from_the_learned_potentials": {"cell_angstrom": [10.5, 10.5, 30.0], "elements": "Si O Si O Si O Si Si O O O Si O Si O O O Si O O O O Si O Si O O O O Si O O O O O O Si Si Si Si Si O O O O O Si O O O O O O O O O Si O O O Si Si O O O Si O Si O O Si Si O O Hf Hf O O Hf O Hf O O O O Hf Hf O Hf O Hf O O Hf O O O O O Hf O Hf O O O O Hf O O O O Hf O O Hf O O Hf Hf O O Hf O Hf Hf O Hf O O O Hf O O O Hf O O O O O O Hf Hf O Mo O Th O O O O O O O Th O O O O Th O O O Th O O Mo Th Th O", "tags": "01010000111111011111110110011001001011101000011110000010000101001101001012122112212112211222111221112121111122121111221112221212122122122212122211111111111111111111111111", "positions_angstrom": [[3.743, 9.258, 7.252], [2.726, 3.724, 9.807], [0.996, 9.025, 6.411], [3.919, 1.549, 10.783], [5.669, 6.847, 7.419], [3.729, 0.395, 7.466], [1.188, 6.043, 6.092], [9.689, 3.949, 5.86], [8.403, 7.814, 10.674], [3.754, 0.415, 14.615], [1.893, 4.734, 12.144], [8.741, 1.065, 9.319], [0.311, 7.736, 14.48], [1.939, 4.958, 10.513], [6.398, 7.084, 8.844], [0.651, 8.341, 10.369], [6.479, 0.477, 14.848], [6.359, 4.559, 11.588], [0.423, 4.864, 9.923], [9.101, 10.154, 10.035], [5.169, 3.866, 10.755], [1.23, 10.145, 14.158], [3.985, 4.706, 6.213], [7.236, 3.396, 12.293], [5.08, 1.147, 15.299], [5.349, 4.508, 5.287], [6.988, 3.467, 7.121], [8.778, 2.168, 10.504], [5.288, 7.904, 17.349], [10.188, 5.199, 8.526], [9.614, 4.097, 7.487], [9.871, 3.738, 12.385], [8.946, 6.193, 8.81], [3.477, 3.138, 6.451], [2.856, 6.3, 10.61], [4.702, 2.614, 8.533], [4.129, 2.937, 9.986], [3.875, 3.696, 15.424], [2.606, 0.744, 11.279], [4.295, 1.884, 7.148], [8.703, 2.715, 12.042], [2.595, 9.152, 6.103], [4.532, 5.652, 7.463], [8.241, 4.316, 5.155], [0.747, 9.041, 8.022], [9.847, 9.178, 12.434], [2.809, 9.839, 13.798], [3.099, 9.98, 12.217], [5.604, 5.602, 12.559], [8.18, 1.117, 6.116], [0.695, 7.567, 5.744], [9.844, 1.242, 8.126], [0.072, 10.287, 5.923], [0.232, 5.026, 5.274], [1.929, 0.034, 9.98], [2.716, 5.594, 5.688], [6.854, 4.629, 5.969], [5.634, 1.477, 6.336], [7.288, 1.22, 8.527], [8.884, 1.533, 13.18], [9.772, 1.103, 6.474], [9.647, 8.858, 10.846], [5.046, 8.304, 6.916], [3.22, 8.6, 8.646], [7.335, 5.397, 10.628], [7.726, 6.666, 9.731], [6.85, 6.189, 6.479], [1.714, 9.066, 9.31], [0.929, 5.877, 7.702], [10.278, 2.436, 5.676], [10.379, 9.199, 13.958], [7.044, 1.832, 7.031], [9.017, 1.058, 21.037], [2.764, 2.889, 22.832], [5.165, 1.062, 19.533], [1.515, 6.381, 24.419], [5.618, 4.635, 24.843], [1.099, 9.778, 19.007], [2.364, 9.928, 20.733], [0.368, 4.632, 24.845], [1.516, 2.883, 24.419], [9.133, 4.616, 21.226], [8.013, 2.882, 22.833], [8.514, 6.305, 15.648], [3.974, 6.535, 19.208], [9.427, 8.131, 23.315], [6.765, 2.884, 24.419], [9.071, 6.419, 19.297], [2.422, 2.856, 20.683], [0.371, 8.132, 24.839], [4.178, 8.135, 23.314], [5.292, 9.885, 23.029], [1.342, 4.653, 21.012], [10.404, 4.669, 19.544], [4.982, 6.959, 14.907], [0.37, 1.134, 24.842], [8.012, 6.386, 22.832], [1.316, 1.14, 20.81], [8.942, 3.13, 19.182], [8.307, 1.168, 15.034], [2.811, 4.637, 24.791], [4.95, 8.321, 19.42], [0.041, 6.38, 23.029], [10.042, 4.918, 17.395], [3.901, 8.224, 21.166], [0.324, 4.915, 14.978], [7.724, 9.859, 20.74], [6.594, 7.918, 20.538], [0.043, 2.884, 23.029], [2.762, 9.883, 22.831], [2.613, 2.705, 15.761], [9.428, 4.631, 23.316], [2.5, 6.596, 16.368], [3.846, 4.54, 21.004], [0.46, 6.549, 16.02], [10.01, 7.969, 17.286], [8.062, 1.137, 24.79], [1.514, 9.882, 24.416], [10.465, 8.045, 19.452], [3.635, 2.46, 18.992], [3.886, 1.126, 21.181], [9.428, 1.134, 23.315], [5.62, 1.133, 24.844], [6.764, 6.384, 24.418], [7.654, 2.906, 20.695], [2.812, 8.134, 24.789], [2.541, 6.34, 20.701], [2.812, 1.135, 24.784], [6.353, 9.9, 19.045], [8.059, 4.635, 24.787], [4.178, 4.635, 23.316], [6.648, 4.78, 20.517], [8.063, 8.134, 24.791], [8.012, 9.885, 22.833], [7.846, 6.348, 20.815], [5.291, 2.884, 23.03], [2.762, 6.384, 22.832], [5.62, 8.136, 24.842], [3.113, 9.235, 16.454], [0.039, 9.882, 23.029], [3.735, 9.988, 19.157], [4.18, 1.134, 23.313], [6.766, 9.884, 24.42], [5.291, 6.386, 23.028], [3.92, 7.665, 16.098], [7.149, 4.871, 17.517], [2.557, 0.891, 17.164], [9.167, 9.765, 14.938], [1.151, 6.349, 19.116], [0.488, 1.185, 16.824], [6.316, 2.646, 19.11], [4.388, 4.504, 16.706], [1.077, 3.046, 19.065], [6.551, 1.065, 21.025], [3.589, 6.306, 12.751], [1.711, 1.712, 12.187], [8.914, 9.512, 19.086], [9.147, 8.186, 21.206], [8.403, 3.174, 15.554], [5.014, 4.466, 18.803], [5.075, 2.71, 14.863], [3.283, 4.612, 14.23], [4.86, 1.019, 16.906], [8.05, 8.977, 17.044], [3.165, 8.283, 14.105], [1.382, 8.108, 20.946], [8.509, 4.744, 16.459], [10.116, 1.185, 18.887], [1.08, 3.3, 13.671], [8.292, 0.558, 17.036]]}, "structure_after_r2SCAN": {"cell_angstrom": [10.5, 10.5, 30.0], "elements": "Si O Si O Si O Si Si O O O Si O Si O O O Si O O O O Si O Si O O O O Si O O O O O O Si Si Si Si Si O O O O O Si O O O O O O O O O Si O O O Si Si O O O Si O Si O O Si Si O O Hf Hf O O Hf O Hf O O O O Hf Hf O Hf O Hf O O Hf O O O O O Hf O Hf O O O O Hf O O O O Hf O O Hf O O Hf Hf O O Hf O Hf Hf O Hf O O O Hf O O O Hf O O O O O O Hf Hf O Mo O Th O O O O O O O Th O O O O Th O O O Th O O Mo Th Th O", "tags": "01010000111111011111110110011001001011101000011110000010000101001101001012122112212112211222111221112121111122121111221112221212122122122212122211111111111111111111111111", "positions_angstrom": [[3.743, 9.258, 7.252], [2.582, 3.537, 9.744], [0.996, 9.025, 6.411], [3.868, 1.472, 10.792], [5.669, 6.847, 7.419], [3.729, 0.395, 7.466], [1.188, 6.043, 6.092], [9.689, 3.949, 5.86], [8.358, 7.655, 10.74], [3.675, -0.068, 14.616], [1.77, 4.604, 12.067], [8.735, 0.937, 9.29], [0.038, 7.518, 14.493], [1.861, 4.817, 10.452], [6.398, 7.084, 8.844], [0.629, 8.248, 10.344], [6.396, 0.061, 15.188], [6.309, 4.443, 11.517], [0.346, 4.782, 9.909], [9.044, 9.953, 9.889], [4.895, 3.923, 10.857], [1.093, 9.904, 14.171], [3.985, 4.706, 6.213], [7.06, 3.148, 12.113], [4.923, 0.701, 15.412], [5.349, 4.508, 5.287], [6.988, 3.467, 7.121], [8.789, 1.885, 10.584], [4.747, 7.672, 17.149], [10.188, 5.199, 8.526], [9.614, 4.097, 7.487], [9.663, 3.724, 12.247], [8.946, 6.193, 8.81], [3.477, 3.138, 6.451], [2.837, 6.109, 10.502], [4.702, 2.614, 8.533], [4.035, 2.863, 9.974], [3.667, 3.225, 15.22], [2.538, 0.654, 11.25], [4.295, 1.884, 7.148], [8.585, 2.582, 12.032], [2.595, 9.152, 6.103], [4.532, 5.652, 7.463], [8.241, 4.316, 5.155], [0.747, 9.041, 8.022], [9.782, 9.084, 12.388], [2.651, 9.552, 13.706], [2.971, 9.841, 12.164], [5.785, 5.528, 12.584], [8.18, 1.117, 6.116], [0.695, 7.567, 5.744], [9.844, 1.242, 8.126], [0.072, 10.287, 5.923], [0.232, 5.026, 5.274], [1.872, -0.013, 9.937], [2.716, 5.594, 5.688], [6.854, 4.629, 5.969], [5.634, 1.477, 6.336], [7.288, 1.22, 8.527], [8.854, 1.582, 13.328], [9.772, 1.103, 6.474], [9.599, 8.725, 10.801], [5.046, 8.304, 6.916], [3.22, 8.6, 8.646], [7.238, 5.202, 10.447], [7.692, 6.567, 9.719], [6.85, 6.189, 6.479], [1.697, 9.006, 9.304], [0.929, 5.877, 7.702], [10.278, 2.436, 5.676], [10.177, 8.984, 13.947], [7.044, 1.832, 7.031], [8.352, 0.743, 20.814], [2.043, 2.56, 22.622], [4.506, 0.755, 19.255], [0.795, 6.052, 24.209], [4.898, 4.307, 24.633], [0.45, 9.533, 18.732], [1.718, 9.627, 20.507], [-0.352, 4.303, 24.635], [0.795, 2.554, 24.209], [8.461, 4.292, 21.026], [7.293, 2.554, 22.623], [7.855, 6.028, 15.396], [3.321, 6.238, 18.988], [8.707, 7.802, 23.105], [6.045, 2.555, 24.209], [8.454, 6.101, 19.15], [1.773, 2.547, 20.464], [-0.35, 7.803, 24.629], [3.457, 7.806, 23.104], [4.572, 9.556, 22.819], [0.665, 4.368, 20.781], [9.74, 4.364, 19.335], [4.537, 6.466, 14.865], [-0.35, 0.805, 24.632], [7.292, 6.058, 22.622], [0.644, 0.836, 20.627], [8.304, 2.825, 18.988], [8.443, 1.057, 15.229], [2.091, 4.308, 24.581], [4.294, 8.013, 19.204], [-0.679, 6.051, 22.819], [9.388, 4.7, 17.206], [3.215, 7.908, 20.953], [0.041, 4.704, 14.91], [7.036, 9.522, 20.525], [5.917, 7.579, 20.333], [-0.677, 2.555, 22.819], [2.041, 9.554, 22.621], [2.338, 2.268, 15.469], [8.708, 4.303, 23.106], [2.08, 6.205, 16.269], [3.159, 4.235, 20.811], [0.025, 6.258, 16.006], [9.345, 7.666, 17.113], [7.342, 0.808, 24.58], [0.794, 9.553, 24.206], [9.775, 7.741, 19.233], [2.984, 2.176, 18.791], [3.2, 0.802, 20.96], [8.708, 0.805, 23.105], [4.899, 0.805, 24.634], [6.043, 6.056, 24.208], [6.983, 2.572, 20.484], [2.092, 7.805, 24.579], [1.871, 6.05, 20.467], [2.092, 0.807, 24.574], [5.714, 9.573, 18.844], [7.339, 4.306, 24.577], [3.457, 4.306, 23.106], [5.969, 4.431, 20.388], [7.343, 7.805, 24.581], [7.292, 9.556, 22.624], [7.17, 6.014, 20.62], [4.571, 2.555, 22.82], [2.042, 6.055, 22.622], [4.9, 7.808, 24.632], [2.462, 8.858, 16.309], [-0.681, 9.554, 22.819], [3.079, 9.654, 18.947], [3.46, 0.805, 23.103], [6.046, 9.555, 24.21], [4.571, 6.057, 22.818], [3.413, 7.321, 15.897], [6.48, 4.876, 17.524], [1.926, 0.493, 16.749], [8.943, 9.556, 14.872], [0.516, 6.055, 18.836], [-0.229, 1.194, 16.22], [5.681, 2.346, 18.897], [3.987, 4.068, 16.52], [0.43, 2.737, 18.842], [5.873, 0.738, 20.794], [3.647, 5.924, 12.613], [1.58, 1.566, 12.138], [8.264, 9.182, 18.93], [8.458, 7.848, 21.018], [7.717, 2.987, 15.598], [4.373, 4.169, 18.656], [4.901, 2.222, 14.855], [3.229, 4.118, 13.966], [4.339, 0.643, 16.938], [7.422, 8.802, 16.806], [2.946, 7.964, 13.96], [0.704, 7.815, 20.697], [7.78, 4.603, 16.384], [9.524, 0.89, 18.781], [0.833, 3.152, 13.542], [7.952, 0.357, 17.126]]}, "run_times": ["melt and quench of 2 cells with the learned potential PET-MAD, 64 runs (170 atoms): 2,316 to 6,025 s each on 4 vCPUs (AMD EPYC, Intel Xeon).", "r²SCAN relaxation, 127 runs (170 atoms): 137 to 1,621 s each on 16 vCPUs (AMD EPYC, Intel Xeon).", "HSE06 single point, 4 runs (170 atoms): 528 to 2,302 s each on 16 vCPUs (AMD EPYC, Intel Xeon)."]}